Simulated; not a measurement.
{"subject": "InGaZnO₄ with B on 25% of the In sites (3.1×10²¹ cm⁻³)", "series": ["Dopants on 25% of the In sites of InGaZnO₄ (3.1×10²¹ cm⁻³)", "B on In in InGaZnO₄"], "host": {"name": "InGaZnO₄", "space_group": "R3m", "conventional_vectors_ang": {"a": [-1.655, 2.867, 0.0], "b": [3.311, 0.0, 0.0], "c": [0.0, 0.0, -25.765]}, "about": "Its lattice was relaxed beforehand in our DFT code, with r²SCAN. It's a crystal with its Ga and Zn in separate layers. Real IGZO has those mixed, and in transistors is mostly amorphous.", "conduction_edge_at": "Γ", "valence_edge_at": "0.33 of the way from Γ to Z"}, "cell": {"about": "One neutral dopant in a periodic cell with the undoped lattice, so the dopants form an ordered array, all of them substitutional, with no pairs, clusters or compensating defects. It doesn't show whether so much can be dissolved, or how much of it would be active in a real sample. In particular, one neutral dopant can't form a negative DX centre by taking another's electron.", "formula": "Zn4In3Ga4O16B", "nearest_dopants_apart_ang": 6.6, "vectors_ang": [[-3.311, 5.734, 0.0], [6.621, 0.0, 0.0], [0.0, -3.823, -8.588]]}, "structure": {"method": "r²SCAN in VASP 6.6.1 (our patched build), on a k-mesh of 4×4×4, shifted off Γ, with our own optimiser. PBEsol first relaxed 6 starts with no symmetry in a cell of 63 atoms: the dopant on its site, with its neighbours moved out or in, with a bond broken in either of two ways, and shaken. r²SCAN then relaxed the lowest few there, each with the symmetry that it nearly had, and the best once more with no symmetry and a bond stretched. The lowest, and up to three others that might be lower at this concentration, were then relaxed in this cell. A form with less symmetry is taken only if it's lower by about 0.03 eV. In r²SCAN, a dopant whose valence differs from the replaced atom's began with a moment, and unless one is given lost it, or was lower without it. A hybrid's own relaxation, which wasn't run, might trap a carrier that this leaves free.", "site": "In site, beside 6 O", "point_group": "m", "keeps_the_site's_symmetry": false, "dopant's_move_ang": 1.14, "bonds_ang": ["O 1.388", "O 1.388", "O 1.417", "O 3.069", "O 3.069", "O 3.549"], "the_replaced_atom's_bonds_ang": ["O 2.185", "O 2.185", "O 2.185", "O 2.191", "O 2.191", "O 2.191"], "atoms_near_the_dopant_ang": ["B 0.000 0.000 0.000", "O -0.732 -1.010 0.609", "O 0.509 1.139 0.609", "O 0.661 -0.382 -1.193", "In 2.569 0.508 -0.409", "In 0.845 -2.478 -0.409", "O 2.512 -1.450 0.670", "Zn -0.916 -1.321 2.579", "Zn 0.686 1.454 2.579", "O -2.619 -0.466 -1.531", "O -0.906 2.501 -1.531"], "other_forms": [{"energy_over_it_eV": 0.58, "site": "In site, beside 6 O", "point_group": "3m", "keeps_the_site's_symmetry": true, "dopant's_move_ang": 0.98, "bonds_ang": ["O 1.424", "O 1.424", "O 1.424", "O 2.929", "O 2.929", "O 2.929"]}], "notes": ["Here the host is distorted throughout the cell, which changes its bands too."]}, "lattice_strain": {"method": "r²SCAN in VASP 6.6.1 (our patched build): the doped cell's stress, less the undoped cell's and corrected for the plane waves' cutoff and the forces left on its atoms, over the host's stiffness. This is the strain that would free the cell, to first order, averaged over the dopant's orientations. It includes the free carriers' own effect. The bands below are at the undoped lattice, and the gap's further change is the undoped host's under this strain, in r²SCAN.", "known_error": "Against measured lattices, for 17 dopants in Si, Ge, diamond, GaAs, GaSb and two oxides, the median error in the strain over the dopants' density was 0.25 Å³, or 9%, with every sign right, which passed our check. In those oxides, Nb's in SrTiO₃ was 1% too large, and Sn's in In₂O₃ 37% too small. It has no layered host.", "mean_linear_strain_percent": -0.081, "by_axis_percent": {"across c": -0.366, "along c": 0.489}, "linear_strain_over_the_dopants'_density_ang3": -0.26, "gap's_further_change_eV": -0.005}, "bands": {"method": "Each method is a self-consistent run in VASP 6.6.1 (our patched build) on the structure above, with a Gaussian smearing of 0.08 eV and no spin–orbit coupling. Our own script unfolds its orbitals by projecting them on the host's Bloch states. A doped cell's band edge is where most of the weight of the host's edge state has gone, so the dopant's own states may lie in the gap beyond it. Where the dopant splits degenerate states, an edge or valley is the mean of those that fold onto one k-point of the cell. Changes are from the same cell with no dopant, and an edge's own shift is against the mean potential at the cores of the host's atoms beyond the dopant's neighbours. A share on an atom is that of the weight within all the atoms' spheres. Carriers count as free where over half of their orbital (or 35%, if that gives a whole number of them) lies on the host's few states nearest the edge, or nearly all on its nearest dozen, and the edge itself holds some. Two filled orbitals that share one such state evenly count as one. The plane waves reach 430 eV, with the PAW files B_GW, Ga_d_GW, In_d_GW, O_GW and Zn_GW. The array folds host states near the conduction edge onto each other, and the dopant's self-consistent potential mixes them. The scattering potential is the root-mean-square matrix element between those that first become nearly level, about 2.69 eV from the edge and 1.12 Å⁻¹ apart, times the cell's volume. Where a second band is nearly level at the same wavevector, the mean includes the element with it too, which may be zero by symmetry. In the Born approximation the rate of scattering between them goes as its square. It isn't a mobility, and says nothing of scattering between other states. It's left out where the dopant mixes them strongly with further levels.", "known_error": "For 11 isovalent dopants in tetrahedral hosts and In₂O₃, HSE06's change of gap, with the lattice free, always had the measured sign, and a median error of 0.02 eV, or 18% (15 to 34% in the meta-GGAs). It missed our check on the differences between one host's dopants. In our tests on F in ZnO and Al in Si, a cutoff of 620 eV with finer grids moved the meta-GGAs' change of gap, Fermi level and mass by at most 1%. For Al in 54 atoms of Si, a finer k-mesh moved HSE06's by 3%, 1% and under 1%. The array's shape matters. For 147 dopants in two shapes of cell, scaled to one concentration, r²SCAN's change of gap differed by a median of 0.012 eV (28% of it), and for one in ten by over 0.04 eV, or more than its own size. ", "HSE06, a screened hybrid": {"k_mesh": "3×3×3, through Γ", "spin": "It was run without spin.", "outcome": "It gives no free carriers.", "undoped_gap_eV": 2.996, "gap_change_eV": 0.179, "conduction_edge": {"shift_eV": 0.211, "weight_kept_percent": 90, "on_the_dopant_percent": 0.9}, "valence_edge": {"shift_eV": 0.032, "weight_kept_percent": 77, "on_the_dopant_percent": 0.1}, "gap_between_the_cell's_filled_and_empty_bands_at_the_k_points_run_eV": 3.114, "conduction_band_at_the_level_that_one_electron_for_each_dopant_would_reach": {"slope_over_the_undoped_band's": 0.93, "at_each_pair_of_k_points": [0.94, 0.92], "with_only_the_seven_nearest_put_down_to_the_array": 0.92, "with_the_array's_own_slowing": 0.84, "weight_kept_percent": 77, "on_the_dopant_percent": 0.8, "mostly_in_its_shell": "p", "on_the_replaced_atom_when_undoped_percent": 5.7}, "scattering_potential_for_electrons_eV_ang3": 28.0, "notes": ["The cell's own gap is narrower than that between these edges, since other states lie between them."]}, "r²SCAN, a meta-GGA": {"k_mesh": "6×6×6, shifted off Γ", "spin": "It was run without spin.", "outcome": "It gives no free carriers.", "undoped_gap_eV": 1.748, "gap_change_eV": 0.177, "conduction_edge": {"shift_eV": 0.195, "weight_kept_percent": 89, "on_the_dopant_percent": 1.0}, "valence_edge": {"shift_eV": 0.018, "weight_kept_percent": 84, "on_the_dopant_percent": 0.1}, "gap_between_the_cell's_filled_and_empty_bands_at_the_k_points_run_eV": 1.91, "conduction_band_at_the_level_that_one_electron_for_each_dopant_would_reach": {"slope_over_the_undoped_band's": 0.93, "at_each_pair_of_k_points": [0.94, 0.93], "with_only_the_seven_nearest_put_down_to_the_array": 0.93, "with_the_array's_own_slowing": 0.84, "weight_kept_percent": 77, "on_the_dopant_percent": 0.8, "mostly_in_its_shell": "p", "on_the_replaced_atom_when_undoped_percent": 6.0}, "scattering_potential_for_electrons_eV_ang3": 27.0}, "TASK, a meta-GGA made for band gaps": {"k_mesh": "6×6×6, shifted off Γ", "spin": "It was run without spin.", "outcome": "It gives no free carriers.", "undoped_gap_eV": 2.669, "gap_change_eV": 0.201, "conduction_edge": {"shift_eV": 0.218, "weight_kept_percent": 89, "on_the_dopant_percent": 0.9}, "valence_edge": {"shift_eV": 0.018, "weight_kept_percent": 86, "on_the_dopant_percent": 0.0}, "gap_between_the_cell's_filled_and_empty_bands_at_the_k_points_run_eV": 2.859, "conduction_band_at_the_level_that_one_electron_for_each_dopant_would_reach": {"slope_over_the_undoped_band's": 0.95, "at_each_pair_of_k_points": [0.95, 0.94], "with_only_the_seven_nearest_put_down_to_the_array": 0.94, "with_the_array's_own_slowing": 0.84, "weight_kept_percent": 77, "on_the_dopant_percent": 0.6, "mostly_in_its_shell": "p", "on_the_replaced_atom_when_undoped_percent": 5.8}, "scattering_potential_for_electrons_eV_ang3": 22.0}, "LAK, a meta-GGA made for gaps and bonding": {"k_mesh": "6×6×6, shifted off Γ", "spin": "It was run without spin.", "outcome": "It gives no free carriers.", "undoped_gap_eV": 1.981, "gap_change_eV": 0.131, "conduction_edge": {"shift_eV": 0.144, "weight_kept_percent": 90, "on_the_dopant_percent": 1.0}, "valence_edge": {"shift_eV": 0.014, "weight_kept_percent": 84, "on_the_dopant_percent": 0.0}, "gap_between_the_cell's_filled_and_empty_bands_at_the_k_points_run_eV": 2.106, "conduction_band_at_the_level_that_one_electron_for_each_dopant_would_reach": {"slope_over_the_undoped_band's": 0.92, "at_each_pair_of_k_points": [0.93, 0.92], "with_only_the_seven_nearest_put_down_to_the_array": 0.92, "with_the_array's_own_slowing": 0.83, "weight_kept_percent": 76, "on_the_dopant_percent": 0.8, "mostly_in_its_shell": "p", "on_the_replaced_atom_when_undoped_percent": 5.9}, "scattering_potential_for_electrons_eV_ang3": 34.0}, "agreement": "The methods agree on the number of free carriers. At the undoped lattice the gap widens in HSE06, r²SCAN, TASK and LAK."}, "run_times": ["PBEsol relaxation of a doped cell in VASP, 9 runs (63 atoms): 251 to 2,513 s each on 8 vCPUs (AMD EPYC, Intel Xeon).", "r²SCAN relaxation of a doped cell in VASP, 4 runs (63 atoms): 1,225 to 4,360 s each on 32 vCPUs (AMD EPYC).", "r²SCAN relaxation of a doped cell in VASP (28 atoms): 1,880 s on 8 vCPUs (AMD EPYC).", "r²SCAN relaxation of a doped cell in VASP (28 atoms): 1,136 s on 16 vCPUs (AMD EPYC).", "r²SCAN stress of the doped cell in VASP (28 atoms): 1,365 s on 16 vCPUs (Intel Xeon).", "r²SCAN stress of the undoped cell in VASP (28 atoms): 1,023 s on 16 vCPUs (AMD EPYC).", "r²SCAN bands of the doped cell in VASP (28 atoms): 676 s on 16 vCPUs (AMD EPYC).", "r²SCAN bands of the undoped cell in VASP (28 atoms): 681 s on 16 vCPUs (AMD EPYC).", "TASK bands of the doped cell in VASP (28 atoms): 1,608 s on 16 vCPUs (Intel Xeon).", "TASK bands of the undoped cell in VASP (28 atoms): 800 s on 16 vCPUs (Intel Xeon).", "LAK bands of the doped cell in VASP (28 atoms): 970 s on 16 vCPUs (AMD EPYC).", "LAK bands of the undoped cell in VASP (28 atoms): 643 s on 16 vCPUs (AMD EPYC).", "HSE06 bands of the doped cell in VASP (28 atoms): 2,366 s on 32 vCPUs (Intel Xeon).", "HSE06 bands of the undoped cell in VASP (28 atoms): 2,366 s on 32 vCPUs (AMD EPYC)."]}